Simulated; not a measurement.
{"formula": "Ca2Ni3SnGe", "space_group": "Pmma", "property": "relaxed structure and formation energy", "method": {"name": "r²SCAN", "program": "dft", "known_error": "On alloys and other crystals with few anions or none in our tests, it missed measured formation enthalpies by 0.05 eV per atom and volumes by 1.5% on average. Its competing phases and elements may have used any of our builds. Put on one zero, their energies agreed within 0.13 meV per atom in nine of ten, but about one magnetic run in fifty ended in another state."}, "notes": ["A learned potential took the relaxation's first steps, and DFT finished it. No distortion of lower symmetry was looked for, except any that an order of spins or orbitals brings, so the crystal may be unstable against one.", "The values with spin–orbit coupling rest on a further run, with no atom moved. All the others leave it out.", "The hull is built from a list of measured and predicted phases of these elements, in the same method. Most of those were relaxed by a learned potential and then loosely by DFT, which in a few left the potential's cell as it was.", "In our tests the cohesive energies of 22 transition metals missed by 0.4 eV per atom on average, and a compound carries its elements' errors in proportion.", "The states at the Fermi level are averaged over about 0.1 eV.", "A label such as Ca1 counts that element's sites, in the structure's order.", "Our list of phases has no other structure of this formula, so none was compared.", "r²SCAN puts grey tin, the reference for Sn, about 0.1 eV per atom too far below white tin, the metal (against the real difference in Mehl et al., arXiv:2010.07168). So a metal's formation energy can be about 0.1 eV too high for each Sn atom, as our fit to measured intermetallics also finds, with a wide scatter. That changes its energy above the hull only where elemental Sn is a competing phase."], "values": {"formation_energy_eV_per_atom": -0.457, "energy_above_hull_meV_per_atom": 26, "cohesive_energy_eV_per_atom": 4.07, "band_gap_eV": 0.0, "states_at_fermi_level_per_eV_per_atom": 0.53, "unenhanced_sommerfeld_coefficient_mJ_per_K2_per_mol_of_atoms": 1.25, "density_g_per_cm3": 5.55, "volume_Å3_per_atom": 19.13, "magnetic_order": "none", "list_of_orders": [{"order": "parallel spins (0.2 μB on Ni)", "energy_meV_per_magnetic_atom": -3.1}, {"order": "spins opposed in all of the Ni1–Ni1 pairs at 6.13 Å (0.2 μB on Ni)", "energy_meV_per_magnetic_atom": -1.5}, {"order": "no moments", "energy_meV_per_magnetic_atom": 0}], "formation_energy_with_spin_orbit_eV_per_atom": -0.457, "band_gap_with_spin_orbit_eV": 0.0, "states_at_fermi_level_with_spin_orbit_per_eV_per_atom": 0.53, "dimensions_of_bonding": 3, "is_polar": false, "nearest_neighbours_Å": {"Ni–Ge": 2.3, "Ni–Sn": 2.5, "Ca–Ni": 2.79}, "neighbours": {"Ca1": "6 Ni (2 at 3.07 and 4 at 3.28 Å), 4 Ge at 3.14 Å, 2 Sn at 3.56 Å and 4 Ca at 3.87 Å", "Ca2": "4 Ni (2 at 2.79 and 2 at 2.99 Å), 1 Ge at 3.02 Å, 4 Sn at 3.30 Å and 4 Ca at 3.87 Å [2 more Ni at 3.40 Å]", "Ni1": "2 Ge at 2.53 Å, 4 Ni at 2.59 Å, 2 Sn at 2.68 Å and 2 Ca at 3.07 Å", "Ni2": "1 Ge at 2.30 Å, 2 Sn at 2.50 Å, 4 Ni (2 at 2.59, 1 at 2.75 and 1 at 2.99 Å) and 4 Ca (1 at 2.79, 1 at 2.99 and 2 at 3.28 Å)", "Sn": "6 Ni (4 at 2.50 and 2 at 2.68 Å) and 6 Ca (4 at 3.30 and 2 at 3.56 Å) [distorted icosahedron]", "Ge": "4 Ni (2 at 2.30 and 2 at 2.53 Å) and 5 Ca (1 at 3.02 and 4 at 3.14 Å)"}, "lowest_mixture_of_other_formulas": [{"formula": "Ca5Ni17Ge8", "space_group": "Amm2", "share_of_atoms": 0.536, "formation_energy_eV_per_atom": -0.421, "structure_is_from": "the Materials Project"}, {"formula": "Ca2NiSn2", "space_group": "C2/m", "share_of_atoms": 0.223, "formation_energy_eV_per_atom": -0.602, "structure_is_from": "OQMD"}, {"formula": "Ca2Sn", "space_group": "Pnma", "share_of_atoms": 0.161, "formation_energy_eV_per_atom": -0.766, "structure_is_from": "the Materials Project"}, {"formula": "Ni", "share_of_atoms": 0.08}], "energy_above_that_mixture_meV_per_atom": 26}, "structure": {"cell": {"a": 8.977, "b": 4.19, "c": 7.122}, "sites": [["Ca", "2a", 0, 0, 0], ["Ca", "2f", 0.25, 0.5, 0.3309], ["Ni", "2e", 0.25, 0, 0.7069], ["Ni", "4j", 0.0835, 0.5, 0.6616], ["Sn", "2c", 0, 0, 0.5], ["Ge", "2f", 0.25, 0.5, 0.9066]], "relaxed_in": "r²SCAN", "before_relaxation": {"source": "a calculated one, made by putting other elements into a structure from the Materials Project or the Crystallography Open Database and relaxing it with the learned potential PET-OMat", "space_group": "Pmma", "cell": {"a": 9.162, "b": 4.185, "c": 7.103}, "sites": [["Ca", "2a", 0, 0, 0], ["Ca", "2f", 0.25, 0.5, 0.3378], ["Ni", "2e", 0.25, 0, 0.7143], ["Ni", "4j", 0.0805, 0.5, 0.6692], ["Sn", "2c", 0, 0, 0.5], ["Ge", "2f", 0.25, 0.5, 0.9132]]}}, "notes_on_the_results": {"notes": ["The formation energy is relative to fcc Ca, ferromagnetic fcc Ni, grey Sn and diamond Ge.", "This is the lowest state found from 14 collinear starts. The list's distances and energies, per magnetic atom, are from rougher runs with fewer k-points, on the structure relaxed from parallel spins. With the two compared states relaxed and with the full k-points, the lowest of them loses its moments. The atoms that count as magnetic here are 1/3 of the Ni."]}, "run_times": {"relaxation_and_ground_state": ["The learned potential PET-OMat, first guess at the structure, which DFT may not use (14 atoms): 9 s on 4 vCPUs (AMD EPYC).", "r²SCAN single point, 12 runs (14 atoms): from 16 s (120 k-points, light settings) to 56 s (120 k-points, spin-polarised, light settings) on 4 vCPUs (AMD EPYC), summing to 5.8 min.", "r²SCAN single point, 16 runs: from 11 s (14 atoms, 360 k-points) to 2.1 min (28 atoms, 180 k-points, spin-polarised) on 16 vCPUs (AMD EPYC), summing to 14 min.", "r²SCAN relaxation, 3 runs (14 atoms): from 19 s (320 k-points, 4 steps) to 34 s (144 k-points, spin-polarised, 6 steps) on 16 vCPUs (AMD EPYC), summing to 86 s.", "r²SCAN single point with band energies (14 atoms, 168 k-points, bands at 174 k-points): 20 s on 16 vCPUs (AMD EPYC).", "r²SCAN single point with density of states (14 atoms, 72 k-points, 576-point k-mesh for the density of states): 16 s on 16 vCPUs (AMD EPYC).", "r²SCAN+SOC single point with density of states (14 atoms, 72 k-points, 576-point k-mesh for the density of states): 69 s on 16 vCPUs (AMD EPYC).", "Together these used 4.9 vCPU-hours."]}}